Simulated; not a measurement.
{"formula": "ErS", "space_group": "Fm-3m", "property": "relaxed structure and formation energy", "method": {"name": "r²SCAN", "program": "our DFT code", "known_error": "On compounds of trivalent lanthanides with 4f in the core in our tests, it missed measured volumes by 1.5% and five formation enthalpies by 0.1 eV per atom on average. Its competing phases and elements may have used one too. Put on one zero, their energies agreed within 0.13 meV per atom in nine of ten, but about one magnetic run in fifty ended in another state."}, "notes": ["A learned potential took the relaxation's first steps, and DFT finished it. No distortion of lower symmetry was looked for, except any that an order of spins or orbitals brings, so the crystal may be unstable against one.", "The hull is built from a list of measured and predicted phases of these elements, in the same method. Most of those were relaxed by a learned potential and then loosely by DFT, which in a few left the potential's cell as it was.", "The states at the Fermi level are averaged over about 0.1 eV.", "Our list of phases has no other structure of this formula, so none was compared.", "Er is calculated as trivalent, with its 4f electrons held in the core, so their moment and levels are left out. Its PAW file is pslibrary's, regenerated with an added f projector that was set by agreement with VASP."], "values": {"formation_energy_eV_per_atom": -2.225, "energy_above_hull_meV_per_atom": 0, "band_gap_eV": 0.0, "states_at_fermi_level_per_eV_per_atom": 0.41, "unenhanced_sommerfeld_coefficient_mJ_per_K2_per_mol_of_atoms": 0.98, "density_g_per_cm3": 8.23, "volume_Å3_per_atom": 20.12, "magnetic_order_without_4f_moments": "none", "dimensions_of_bonding": 3, "is_polar": false, "nearest_neighbours_Å": {"Er–S": 2.72}, "neighbours": {"Er": "6 S at 2.72 Å [ErS₆ octahedron]", "S": "6 Er at 2.72 Å"}, "shortest_distances_of_other_pairs_Å": {"Er–Er": 3.85}, "lowest_mixture_of_other_formulas": [{"formula": "Er7S8", "space_group": "Fm-3m", "share_of_atoms": 0.577, "formation_energy_eV_per_atom": -2.322, "structure_is_by_analogy": true}, {"formula": "Er6S5", "space_group": "C2/m", "share_of_atoms": 0.423, "formation_energy_eV_per_atom": -2.027, "structure_is_from": "Alexandria"}], "energy_above_that_mixture_meV_per_atom": -27}, "measured": ["Measured at an unlisted temperature: a = 5.442 Å (Zhurnal Neorganicheskoi Khimii 23, 1453, 1978; COD 1527342). The relaxed volume is 0.1% smaller.", "Measured: density 8.38 g/cm³.", "Measured: volume 20.15 Å³/atom (diffraction)."], "structure": {"cell": {"a": 5.44}, "sites": [["Er", "4a", 0, 0, 0], ["S", "4b", 0.5, 0.5, 0.5]], "relaxed_in": "r²SCAN", "before_relaxation": {"source": "a measured one from the Crystallography Open Database", "space_group": "Fm-3m", "cell": {"a": 5.442}, "sites": [["Er", "4a", 0, 0, 0], ["S", "4b", 0.5, 0.5, 0.5]]}}, "notes_on_the_results": {"notes": ["The formation energy is relative to hcp Er (with weak ferromagnetic 5d moments in r²SCAN; another order or stacking of that metal may lie slightly lower) and orthorhombic S₈.", "The relaxed crystal is itself among the listed phases, one from the Materials Project, and the Materials Project or the COD lists a sample in its space group.", "Formation energies here have false steps from one lanthanide to the next. The energy above the hull mostly cancels these steps. These calculations overstate the lanthanides' contraction. In our r²SCAN tests against measured cells, insulators' volumes were typically 2% too large with Pr or Nd and 1 to 2% too small with Dy to Tm, against 0.5% too large with Y, La or Lu.", "No lower state came from starting with parallel spins.", "In r²SCAN the crystal came out without moments, but a metal with much Er can have a lower state with weak 5d moments, as the element has. Its formation energy, and any height above the hull, would then be slightly too high."]}, "run_times": {"relaxation_and_ground_state": ["Our DFT code, r²SCAN single point, 4 runs (2 atoms): from 4 s (11×11×11 k-mesh, light settings) to 5 s (11×11×11 k-mesh, spin-polarised, light settings) on 4 vCPUs, summing to 18 s.", "Our DFT code, r²SCAN relaxation, 2 runs (2 atoms): 6 s (13×13×13 k-mesh, 4 steps) and 7 s (17×17×17 k-mesh, 3 steps) on 4 vCPUs (AMD EPYC).", "Our DFT code, r²SCAN single point with band energies (2 atoms, 10×10×10 k-mesh, bands at 177 k-points): 4 s on 4 vCPUs (AMD EPYC).", "Together these used 2.3 vCPU-minutes."]}}